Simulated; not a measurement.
{"formula": "CeNBr", "space_group": "P4/nmm", "property": "effective masses", "method": {"name": "r²SCAN+rVV10 without spin–orbit coupling or phonons, as the bare bands' conductivity masses, averaged over each edge's carriers at 300 K", "program": "The DFT code and BoltzTraP2 26.3.1"}, "notes": ["A carrier's mass is the harmonic mean over directions.", "The distance to the next band is the least at one k-point, among the states within 0.1 eV of the edge.", "Coordinates of k are in the reciprocal axes of the conventional cell.", "The remaining notes are on the crystal's structure and ground state.", "The gap in r²SCAN+rVV10 is typically 20 to 30% too narrow, by our tests."], "caution": "Some of these results are doubtful; see the notes after them.", "values": {"electron_mass_mₑ": 21, "electron_masses_by_direction_mₑ": {"in the ab plane": 17, "along c": 45}, "electron_density_of_states_mass_mₑ": 31, "effective_density_of_conduction_states_at_300_K_per_cm3": 4.3e+21, "conduction_bottom_at": "Γ", "distance_to_the_next_conduction_band_eV": 0.0, "hole_mass_mₑ": 2.0, "hole_masses_by_direction_mₑ": {"in the ab plane": 1.4, "along c": 11}, "hole_density_of_states_mass_mₑ": 8.1, "effective_density_of_valence_states_at_300_K_per_cm3": 5.8e+20, "valence_top_at": "near k = (0.28, 0.28, 0)", "distance_to_the_next_valence_band_eV": 0.0}, "structure": {"origin_choice": 2, "cell": {"a": 3.932, "c": 7.983}, "sites": [["Ce", "2c", 0.25, 0.25, 0.1432], ["N", "2a", 0.75, 0.25, 0], ["Br", "2c", 0.25, 0.25, 0.6509]], "relaxed_in": "r²SCAN+rVV10", "starting_structure": "a calculated one, made by putting other elements into a structure from the Materials Project or the Crystallography Open Database and relaxing it with the learned potential PET-OMat"}, "ground_state": {"method": "r²SCAN+rVV10", "program": "dft", "energy_above_hull_meV_per_atom": 0, "magnetic_order": "none"}, "notes_on_the_results": {"notes": ["HSE06 puts the valence top at Γ, so the holes' masses may differ from these.", "With spin–orbit coupling the conduction bottom is at Z, so the electrons' masses may differ from these.", "With spin–orbit coupling the valence top is at Γ, so the holes' masses may differ from these.", "The conduction band may be cerium's 4f, which r²SCAN misplaces."], "on_the_method": {"known_error": "We have no test on bands as narrow as its electrons', whose masses depend strongly on the functional, and whose real carriers often hop as small polarons."}}, "run_times": {"this_property": ["r²SCAN+rVV10 single point with band energies, 3 runs (6 atoms, 64 k-points): from 7 s (bands at 19 k-points) to 10 s (bands at 56 k-points) on 4 vCPUs (AMD EPYC), summing to 24 s.", "r²SCAN+rVV10 single point with band energies, 4 runs (6 atoms, 64 k-points): from 6 s (bands at 249 k-points) to 9 s (bands at 320 k-points) on 16 vCPUs (AMD EPYC), summing to 30 s.", "BoltzTraP2, band interpolation and Boltzmann transport (6 atoms, 14 bands, 562 irreducible k-points): 37 s on 4 vCPUs (AMD EPYC).", "Together these used 12 vCPU-minutes."]}}